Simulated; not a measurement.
{"material": "amorphous Si₂N₂O", "defect": "Tl in place of Si", "method": "These results are calculated by density functional theory, in the hybrid HSE06 unless a key names another functional. The film is modelled by 6 periodic cells, with no surface, which were chosen from 32 for a low energy, a wide gap and few dangling bonds. First the learned potential PET-MAD-S 1.6 quenched 1 from the melt at about 60 K/ps, with springs to keep hot anions from pairing; learned NEP potentials quenched 5 from the melt at about 4 K/ps and a chosen density, with springs against gas molecules, and the learned PET-MAD-S 1.6 annealed those. r²SCAN then aged each by keeping whichever of over 100 local disturbances lowered it, and r²SCAN+rVV10 relaxed it to zero stress. Plain r²SCAN then relaxed its atoms once more. Each site is a random Si atom of a cell. The film only relaxes about the defect, and isn't melted or annealed with it, so an impurity that was there during growth may be bonded otherwise. Our plane-wave PAW DFT code relaxed each charge at fixed volume and spin, first in r²SCAN (500 eV) from distorted starts and from the neighbouring charges' structures, and then in HSE06 (450 eV) from the best of those, at the k-point (¼, ¼, ¼), with Γ too for the band edges. Spin–orbit coupling and zero-point motion are left out. Charged cells have Kumagai and Oba's correction, and vertical levels that of Gake et al., both in our own code, with the film's dielectric constants from perturbation theory in r²SCAN, at Γ in one to three of its cells.", "known_error": "In our tests, mostly on vacancies, H and main-group guests in oxides and nitrides, a site's thermodynamic level in HSE06 moved by 0.05 eV in VASP at the same structures (root mean square), by 0.2 in a cell four times as large, and by 0.2 with 60% more starts, which moved a mean of six sites by 0.1. Most hardly moved, and a few by 1 eV or more. Those starts moved HSE06's vertical levels by 0.4 eV, and formation energies in both HSE06 and r²SCAN by 0.2, apart from two sites in Si₃N₄. Where we compared them, HSE06's gaps of such cells lay from about 1.5 eV under measured ones (SiO₂ and AlN) to about 1 over (Nb₂O₅), so whether a level near an edge is in a real film's gap isn't settled.", "check_against_measurements": "We found no measured level of an identified defect in an amorphous nitride. In HSE06, eleven vertical levels in amorphous oxides were 0.9 eV from measured absorption, photoemission and detrapping energies (root mean square), which misses our bar of 0.6, though an absorption also has the attraction that these leave out. The error in a change was 1.2 eV, against 2.1 for predicting none. HSE06's thermodynamic levels in two silicate glasses failed against redox potentials in melts: under 80% of pairs were in order, and changes were worse than predicting none. A melt compensates each charge and these cells don't, and the errors follow the defect's charge, by about 1 eV for each unit.", "definitions": "A level is the Fermi level at which two relaxed charges are equal in energy, whatever barrier lies between them. A vertical level keeps the atoms of its first charge, and has no attraction between electron and hole. Each method's edges are its own highest filled and lowest empty levels of the same cell with nothing added. They can be tail states, and they and the film's own traps can lie on the miscoordinated atoms that a fast quench leaves. U is the level at which a charge gains an electron less that at which it loses one. It is given only at sites where every carrier is on or beside the defect, and the spin on the Tl changes in both steps with no bond between anions made or broken, so its mean needn't be the difference of the mean levels. A carrier counts as spread if under about half of it lies in a sphere of 15 atoms' volume. So small a cell can't hold a shallow, hydrogen-like state. A state with no unpaired electron is spin-restricted. Each method has its own state of each charge, which is the lowest that it found, except that one with a spread carrier has to be 0.7 eV lower to count, and one with a carrier trapped elsewhere 0.5 eV. Charges that weren't tried can be lower, as the film itself can trap further carriers. A bond is any contact within 0.45 Å of the covalent radii's sum that no third atom bridges at over 80°. Formation energies have the Fermi level at the method's own valence edge, and exchange atoms with hcp Tl and Si. They leave out what the glass itself gained, where undoing the defect shows a gain. If the Tl held all the change, its formal valence would be the charge plus 4. An atom's spin or share is that in its Voronoi cell.", "charges_tried": ["0", "−1", "−2"], "charges_left_out_as_too_large_for_the_cell": ["−3"], "site": "4 of 6", "place_angstrom": [4.06, 10.4, 3.85], "bonds_of_the_Si_that_was_there_in_r2scan": "N at 1.68, N at 1.71, N at 1.77, N at 1.91 Å", "the_host_cells_atoms_by_number_of_bonds_in_r2scan": {"N": {"2": 1, "3": 42, "4": 1}, "O": {"2": 21, "3": 1}, "Si": {"4": 43, "5": 1}}, "structure_before_relaxing_made_from_the_r2scan_host": {"lattice_angstrom": [[10.914, -0.054, 0.13], [-0.053, 10.966, 0.241], [0.13, 0.241, 10.804]], "positions_angstrom": {"N1": [7.07, 7.89, 7.65], "N2": [8.35, 8.56, 3.06], "N3": [9.15, 5.31, 3.82], "N4": [4.66, 2.95, 1.29], "N5": [0.16, 7.31, 9.92], "N6": [0.18, 7.77, 3.77], "N7": [9.4, 1.36, 2.13], "N8": [4.72, 7.59, 9.45], "N9": [7.15, 4.11, 5.3], "N10": [1.96, 6.48, 0.44], "N11": [10.13, 6.5, 1.86], "N12": [2.48, 6.41, 8.42], "N13": [0.32, 10.53, 9.38], "N14": [7.04, 9.57, 5.29], "N15": [10.69, 0.41, 7.08], "N16": [4.58, 2.88, 9.33], "N17": [0.65, 8.8, 1.21], "N18": [1.11, 5.06, 3.79], "N19": [4.57, 0.67, 7.57], "N20": [6.7, 1.43, 5.86], "N21": [6.26, 9.37, 9.93], "N22": [10.74, 10.15, 3.73], "N23": [9.74, 8.45, 8.15], "N24": [2.72, 9.41, 2.91], "N25": [6.81, 4.29, 10.28], "N26": [9.08, 0.67, 4.9], "N27": [0.22, 2.04, 4.36], "N28": [8.83, 8.58, 10.92], "N29": [4.14, 2.86, 6.56], "N30": [2.09, 1.67, 8.58], "N31": [4.63, 4.91, 4.65], "N32": [6.81, 4.12, 2.55], "N33": [9.22, 5.74, 6.67], "N34": [9.28, 2.9, 6.58], "N35": [4.42, 7.42, 1.33], "N36": [1.86, 0.17, 0.3], "N37": [9.03, 4.03, 0.93], "N38": [4.16, 11.0, 5.42], "N39": [3.83, 0.69, 2.48], "N40": [4.1, 5.25, 10.42], "N41": [7.07, 0.14, 3.15], "N42": [5.15, 9.08, 3.41], "N43": [2.75, 3.19, 3.56], "N44": [4.99, 5.14, 7.8], "O45": [4.12, 9.87, 0.55], "O46": [9.26, 8.27, 5.68], "O47": [2.71, 5.19, 6.16], "O48": [7.08, 1.91, 0.96], "O49": [8.5, 10.62, 9.13], "O50": [2.2, 10.32, 7.25], "O51": [0.53, 4.55, 7.42], "O52": [0.39, 3.21, 2.02], "O53": [0.66, 7.03, 6.59], "O54": [3.16, 6.91, 3.8], "O55": [2.4, 3.08, 10.89], "O56": [7.64, 10.5, 0.95], "O57": [7.62, 6.35, 1.67], "O58": [9.33, 3.99, 8.99], "O59": [6.92, 3.19, 7.84], "O60": [5.27, 2.46, 3.88], "O61": [7.24, 6.82, 5.12], "O62": [8.61, 6.26, 9.69], "O63": [4.64, 9.01, 7.33], "O64": [10.91, 2.27, 10.65], "O65": [2.31, 8.95, 9.78], "O66": [3.49, 5.1, 2.18], "Si67": [10.14, 1.57, 5.9], "Si68": [4.92, 8.69, 10.79], "Si69": [10.18, 0.81, 3.57], "Si70": [3.12, 10.66, 1.51], "Si71": [9.83, 4.28, 7.47], "Si72": [10.1, 2.67, 1.21], "Si73": [8.49, 4.71, 10.17], "Si74": [4.24, 4.56, 6.29], "Si75": [7.34, 8.14, 6.09], "Si76": [5.95, 3.99, 4.05], "Si77": [0.45, 7.12, 0.78], "Si78": [3.76, 2.05, 8.1], "Si79": [3.02, 5.13, 3.75], "Si80": [7.46, 0.29, 4.84], "Si81": [9.49, 7.61, 9.65], "Si82": [1.08, 3.31, 3.5], "Si83": [1.27, 9.93, 10.63], "Si84": [4.96, 1.43, 6.0], "Si85": [6.85, 9.4, 3.58], "Si86": [3.91, 3.59, 10.72], "Si87": [3.82, 10.33, 7.02], "Si88": [7.53, 2.85, 6.39], "Si89": [4.01, 2.37, 2.79], "Si90": [1.83, 7.37, 9.63], "Si91": [4.12, 6.09, 8.93], "Si92": [8.19, 5.49, 5.26], "Si93": [9.91, 10.19, 8.44], "Si94": [7.82, 0.76, 1.75], "Si95": [9.74, 8.76, 4.12], "Si96": [0.96, 9.08, 2.88], "Si97": [5.79, 8.5, 8.45], "Si98": [8.3, 4.97, 2.28], "Si99": [8.69, 7.56, 1.66], "Si100": [5.88, 3.93, 8.82], "Si101": [3.5, 6.02, 0.91], "Si102": [1.57, 5.78, 7.13], "Si103": [6.31, 3.32, 1.07], "Si104": [1.55, 1.88, 10.25], "Si105": [3.93, 7.98, 2.88], "Si106": [10.0, 7.32, 6.88], "Si107": [7.79, 9.88, 10.4], "Si108": [1.26, 0.34, 7.84], "Si109": [10.73, 6.05, 3.49], "Tl110": [4.06, 10.4, 3.85]}}, "gap_in_hse06_ev": 4.78, "gap_in_r2scan_ev": 3.81, "levels": [{"charges": "0/−1", "above_valence_edge_in_hse06_ev": 0.65, "below_conduction_edge_in_hse06_ev": 4.13, "above_valence_edge_in_r2scan_ev": 0.26, "notes_on_hse06": ["Here a carrier lies mainly on the film's atoms beyond the defect's first neighbours at charge 0, in a trap that the film has anyway or that the defect made."]}, {"charges": "−1/−2", "above_valence_edge_in_hse06_ev": 3.25, "below_conduction_edge_in_hse06_ev": 1.52, "above_valence_edge_in_r2scan_ev": 2.29}], "vertical_levels": [{"from_charge": "−1", "to_charge": "−2", "above_valence_edge_in_hse06_ev": 5.73, "below_conduction_edge_in_hse06_ev": -0.95, "notes_on_hse06": ["Here it lies within the conduction band."]}, {"from_charge": "−2", "to_charge": "−1", "above_valence_edge_in_hse06_ev": 1.59, "below_conduction_edge_in_hse06_ev": 3.18}], "states_in_hse06": [{"charge": "0", "unpaired_electrons": 1, "carriers": "some trapped elsewhere in the film", "lowest_of_the_charges_tried_at_fermi_levels": "below 0.65 eV", "formation_energy_in_r2scan_ev": 6.45, "bonds_of_the_added_Tl": "N at 1.97, N at 2.12, N at 2.19, N at 2.51 Å", "atoms_with_most_spin": [{"atom": "N4", "spin": 0.64, "from_the_added_atom_angstrom": 4.3, "bonds": "Si at 1.73, Si at 1.77, Si at 1.78 Å"}, {"atom": "N39", "spin": 0.17, "from_the_added_atom_angstrom": 2.2, "bonds": "Si at 1.67, Si at 1.67, Tl at 2.19 Å"}], "other_minima": [{"uncorrected_energy_over_this_in_hse06_ev": 0.06, "unpaired_electrons": 1}, {"uncorrected_energy_over_this_in_hse06_ev": 0.27, "unpaired_electrons": 1}], "unpaired_electrons_tried_in_either_method": [1], "starts": {"HSE06": 3, "r²SCAN": 12}, "largest_force_ev_per_angstrom": 0.035, "relaxed_positions_of_atoms_that_moved_over_0.15_angstrom": {"N4": [4.65, 3.1, 1.33], "N17": [0.47, 8.76, 1.16], "N19": [4.6, 0.7, 7.86], "N24": [2.69, 9.31, 2.66], "N29": [4.18, 2.88, 6.71], "N38": [4.02, 11.27, 5.76], "N39": [3.76, 0.88, 2.18], "N42": [5.38, 8.76, 3.22], "O48": [6.94, 1.9, 1.04], "O50": [2.22, 10.3, 7.46], "Si84": [5.04, 1.44, 6.3], "Si85": [6.94, 9.28, 3.55], "Si87": [3.81, 10.42, 7.22], "Tl110": [4.45, 10.5, 3.99]}}, {"charge": "−1", "unpaired_electrons": 0, "lowest_of_the_charges_tried_at_fermi_levels": "above 0.65 eV and below 3.25 eV", "formation_energy_in_r2scan_ev": 6.72, "correction_included_in_hse06_ev": 0.11, "bonds_of_the_added_Tl": "N at 1.97, N at 2.12, N at 2.14, N at 2.53 Å", "unpaired_electrons_tried_in_either_method": [0], "starts": {"HSE06": 2, "r²SCAN": 8}, "largest_force_ev_per_angstrom": 0.016, "relaxed_positions_of_atoms_that_moved_over_0.15_angstrom": {"N17": [0.45, 8.77, 1.15], "N19": [4.61, 0.71, 7.88], "N24": [2.67, 9.26, 2.66], "N38": [4.07, 11.24, 5.78], "N39": [3.62, 0.84, 2.27], "N42": [5.37, 8.76, 3.24], "O50": [2.21, 10.33, 7.46], "Si84": [5.05, 1.44, 6.31], "Si87": [3.82, 10.43, 7.24], "Tl110": [4.42, 10.53, 3.98]}}, {"charge": "−2", "unpaired_electrons": 1, "carriers": "on or beside the defect", "lowest_of_the_charges_tried_at_fermi_levels": "above 3.25 eV", "formation_energy_in_r2scan_ev": 9.0, "correction_included_in_hse06_ev": 0.73, "bonds_of_the_added_Tl": "N at 2.15, N at 2.24 Å", "atoms_with_most_spin": [{"atom": "Tl110", "spin": 0.42}, {"atom": "N38", "spin": 0.19, "from_the_added_atom_angstrom": 2.2, "bonds": "Si at 1.70, Si at 1.71, Tl at 2.15 Å"}, {"atom": "N39", "spin": 0.11, "from_the_added_atom_angstrom": 2.2, "bonds": "Si at 1.65, Si at 1.66, Tl at 2.24 Å"}], "unpaired_electrons_tried_in_either_method": [1], "starts": {"HSE06": 1, "r²SCAN": 12}, "largest_force_ev_per_angstrom": 0.023, "relaxed_positions_of_atoms_that_moved_over_0.15_angstrom": {"N5": [0.09, 7.19, 9.85], "N17": [0.42, 8.74, 1.11], "N19": [4.66, 0.68, 7.79], "N24": [2.59, 9.28, 2.7], "N35": [4.26, 7.43, 1.29], "N38": [4.29, 11.04, 5.61], "N39": [3.5, 0.87, 2.38], "N42": [5.35, 8.71, 3.29], "Si77": [0.32, 7.05, 0.72], "Si84": [5.04, 1.4, 6.17], "Si87": [3.91, 10.38, 7.15], "Si96": [0.91, 9.02, 2.74], "Tl110": [2.44, 11.2, 4.52]}}]}